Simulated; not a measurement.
{"formula": "Au5GeBi2", "space_group": "Cm", "property": "Mössbauer parameters", "of": {"nucleus": "197Au"}, "method": {"name": "r²SCAN", "program": "dft", "known_error": "Those of linear gold(I) were 11 to 38% too small, and those of square-planar gold(III) up to 1.9 mm/s off, most of all where the measured one is near zero."}, "notes": ["Spin–orbit coupling is left out, which can move the gradients at and beside Au and Bi. In our tests it moved some heavy elements' by next to nothing, and Bi's in Bi₂Se₃ by over half."], "values": {"sites": {"Au1": {"isomer_shift_mm_per_s": null, "quadrupole_splitting_mm_per_s": 1.7, "Vzz_1e21_V_per_m2": 16.0, "asymmetry": 0.03, "Vzz_axis": "at 88° to its shortest bond (to Ge)"}, "Au2": {"isomer_shift_mm_per_s": null, "quadrupole_splitting_mm_per_s": -0.44, "Vzz_1e21_V_per_m2": -3.99, "asymmetry": 0.51, "Vzz_axis": "at 54° to its shortest bond (to Ge)"}, "Au3": {"isomer_shift_mm_per_s": null, "quadrupole_splitting_mm_per_s": -0.75, "Vzz_1e21_V_per_m2": -6.97, "asymmetry": 0.22, "Vzz_axis": "at 56° to its shortest bond (to Ge)"}, "Au4": {"isomer_shift_mm_per_s": null, "quadrupole_splitting_mm_per_s": -1.74, "Vzz_1e21_V_per_m2": -15.8, "asymmetry": 0.47, "Vzz_axis": "at 42° to its shortest bond (to Ge)"}}}, "structure": {"cell": {"a": 6.808, "b": 8.974, "c": 5.944, "beta": 109.95}, "sites": [["Au", "2a", 0, 0, 0], ["Au", "2a", 0.2116, 0, 0.5971], ["Au", "2a", 0.4469, 0, 0.2681], ["Au", "4b", 0.2477, 0.239, 0.9449], ["Ge", "2a", 0.586, 0, 0.9132], ["Bi", "4b", 0.3228, 0.3029, 0.4603]], "relaxed_in": "r²SCAN", "starting_structure": "a calculated one from the Alexandria database"}, "ground_state": {"method": "r²SCAN", "program": "dft", "energy_above_hull_meV_per_atom": 64, "magnetic_order": "none"}, "notes_on_the_results": {"notes": ["The parameters are for atoms at rest. Velocities are for the γ ray of 77.3 keV. The splitting has the sign of eQVzz, for the ground level's tabulated quadrupole moment Q of +547 mb (Stone, IAEA, INDC(NDS)-0833, 2021). A site's number counts its element's sites in the structure's order.", "At Au1 the isomer shift comes out as +0.57 mm/s.", "At Au2 the isomer shift comes out as +1.80 mm/s.", "At Au3 the isomer shift comes out as +1.91 mm/s.", "At Au4 the isomer shift comes out as +1.67 mm/s.", "By Löwdin's projections in the DFT code, Au1's d orbitals hold 9.75 electrons, and dxy + dx²−y² − (dxz + dyz)/2 − dz² is −0.07, with z along the axis of Vzz; Au3's d orbitals hold 9.66 electrons, and dxy + dx²−y² − (dxz + dyz)/2 − dz² is +0.02, with z along the axis of Vzz; Au4's d orbitals hold 9.69 electrons, and dxy + dx²−y² − (dxz + dyz)/2 − dz² is +0.03, with z along the axis of Vzz. These counts move charge from anions to cations, so they compare only between sites with like neighbours, and to about 0.03 electron. A positive imbalance makes Vzz more positive, but uneven p orbitals, which aren't counted, often outweigh it.", "The isomer shift is against a source in Pt, from the density at the nucleus by a straight line that is fitted to the measured shifts of 12 sites. It misses those by nearly a fifth of their range, so the shift isn't given as a value."]}, "run_times": {"this_property": ["r²SCAN single point with electric field gradients (8 atoms, 2,400 k-points): 62 s on 16 vCPUs (Intel Xeon).", "r²SCAN single point with electric field gradients on a coarser k-mesh as a check (8 atoms, 1,152 k-points): 4.0 min on 4 vCPUs (Intel Xeon).", "r²SCAN single point (8 atoms, 567 k-points): 29 s on 16 vCPUs (AMD EPYC).", "Together these used 40 vCPU-minutes."]}}